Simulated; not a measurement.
{"formula": "ZnGa12Al7", "space_group": "R-3", "property": "Bader charges", "method": {"name": "r²SCAN, with Bader's analysis of the density", "program": "our DFT code", "known_error": "In our tests on over 100 crystals, our DFT code's and VASP's mean charges of an element differed by 0.01 e in the median, and by about 0.3 e at most, in perchlorates, where our DFT code's match a calculation with all the electrons."}, "notes": ["Sites are numbered by element in the order of the structure's list, and are given only where an element's atoms differ by 0.05 e or more.", "A Bader charge is not an oxidation state: in a salt it's usually smaller, and in an alloy it also counts how the atoms share the space.", "Our own script averages the atoms' charges, and gives any maximum of the density on a bond between two like atoms of a non-metal or metalloid to those atoms.", "Electrons between the atoms, as in an electride, count as an atom's unless the density has a maximum there."], "structure": {"cell": {"a": 11.601, "c": 9.145}, "sites": [["Zn", "3a", 0, 0, 0], ["Ga", "18f", 0.0438, 0.2538, 0.4246], ["Ga", "18f", 0.0561, 0.5491, 0.6544], ["Al", "3b", 0, 0, 0.5], ["Al", "18f", -0.0043, 0.8575, 0.2479]], "relaxed_in": "r²SCAN", "starting_structure": "a calculated one from the Alexandria database"}, "values": {"mean_charges_e": {"Zn": -0.25, "Ga": -0.34, "Al": 0.63}, "charges_of_unlike_sites_e": {"Ga1": -0.3, "Ga2": -0.39, "Al1": 0.41, "Al2": 0.66}, "mean_basin_volumes_Å3": {"Zn": 15.7, "Ga": 20.2, "Al": 13.8}}, "ground_state": {"method": "r²SCAN", "program": "our DFT code", "energy_above_hull_meV_per_atom": 123, "magnetic_order": "none"}, "run_times": {"this_property": ["Our DFT code, r²SCAN single point with Bader charges (20 atoms, 275 k-points): 55 s on 16 vCPUs (Intel Xeon)."]}}